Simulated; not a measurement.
{"what": "The least recoil energy that knocks CH off a surface, as in sputtering and in the ion step of plasma atomic layer etching", "surface": "diamond(100)-(2×1), with one H on each dimer atom", "kick": "It's given to the group CH, led by its C, along the outward normal. All its atoms get the same velocity, whereas a real collision usually hits one. Of a recoil of the C alone, only 92% would be the motion of the group as a whole, so its threshold could be quite different.", "series": "Other records change the material, its ending, the modifier, its coverage, the kicked atoms or the angle.", "method": "Born–Oppenheimer molecular dynamics in plane-wave PAW DFT, with r²SCAN in VASP, a cutoff of 400 eV and no dipole correction. It has a shifted 2×2 mesh, Gaussian smearing of 0.08 eV, whose free energy it follows, and the PAW files C and H.", "search": "The kicked atoms are given one common velocity, and the rest start still, at 0 K. Velocity Verlet moves them on VASP's forces, with no thermostat and a time step that keeps each move under about 0.1 Å. As bonds stretch, the electrons are solved again from spin-polarised starts, and a lower state is taken. A trial near the threshold then goes back to about where that state became the lower. The energy that it still gains is added to the outward motion of the kicked atoms and their ligands. A trial ends once the leading atom has turned back, or has come clear, with whatever it carries, by 2.5 Å more than the covalent radii's sum and at least 4 Å, or by 0.8 Å less once it's over the whole slab and pulled by under 0.2 eV/Å. One that does neither in 1.6 ps or 700 steps, or that nears the slab's next image, counts as not leaving. One that is clear counts as leaving if it has energy to spare. That is its kinetic energy along the normal, less the binding that remains and the numerical drift of the total energy, of which a hot molecule, or one with atoms that weren't kicked, is charged only its rise's share. The binding comes from the slab and the fragment calculated apart, each neutral and as it stands. Kicks are tried until one that takes it off and one that doesn't lie within 6%. That assumes that a stronger kick never does less, which can fail where the atom runs into others or can take them with it. Where that seemed likely, a weaker kick was tried too.", "limits": "This is one site and one direction, and counts only the first flight. What leaves is taken to be neutral, and the electrons stay in their lowest state that was found. Their total spin is free to change, which a real flight may be too quick for, and would then cost more. There are no vibrations, which would spread the threshold, and no spin–orbit coupling, which would lower it for a heavy open-shell atom. It isn't the ion energy at which sputtering begins, since an ion passes on only part of its energy, and that has to be turned outwards.", "check_against_measurements": "Three thresholds in r²SCAN were checked against electron-beam damage. A threshold's largest part is the energy to free an atom, which was checked by 24 elements' cohesive energies, without zero-point or spin–orbit terms. In r²SCAN those are a mean of 0.36 eV (6%) off, and the differences between elements 0.51 eV (25%), of which 94% have the right sign. The three thresholds meet the marks that were set beforehand, but those differences miss theirs, of 20%, so a comparison between elemental solids is rough. Graphite's own cohesive energy is 7.58 eV, 2.0% over its sublimation enthalpy at 298 K (CODATA, 1989). Its bonds to other elements weren't checked.", "slab": "C₁₂₈H₃₂, over 101 Å². The slab was cut from the bulk crystal, with 8 atomic layers and a back of H-ended dimers. The lowest 3 layers and their H are held. Its lattice is r²SCAN+rVV10's, from our DFT code. Its free atoms were relaxed in r²SCAN in VASP, to a largest force of 0.03 eV/Å.", "threshold_in_r²SCAN": {"eV": 15.3, "between_eV": [14.92, 15.74], "found": "as the middle of those two kicks, to within 2.7%", "the_C_leaves_just_above_it_as": "CH", "ratio_to_the_frozen_removal_energy": 1.32}, "the_kicked_atoms": {"about": "In r²SCAN, before the kick. Bonds are judged by distance, up to 1.25 times the covalent radii's sum, but none is counted between a compound's cations, and only one for an H on a non-metal. Bader's charges scatter by about 0.1 e between like atoms, and divide a bond between the host's own atoms unreliably.", "kicked_mass_Da": 13.0, "depth_of_the_C_under_the_highest_atom_Å": 1.01, "bonds_to_the_rest_Å": {"C–C": [1.54, 1.54, 1.62]}, "bonds_within_the_group_Å": {"C–H": [1.1]}, "Bader_charges_e": {"the_kicked_C": 0.02, "the_whole_group": 0.0, "mean_of_the_atoms_that_hold_it": {"C": 0.02}}, "the_slab's_gap_on_these_k_points_eV": 4.39}, "frozen_removal_energy": {"about": "The energy to take the kicked atoms far away with every atom frozen, theirs and the slab's, as single points on the r²SCAN structure. The slab and the free atoms are each neutral, and each the lowest that a few starting spins led to. The other methods start from r²SCAN's electronic states, and only rVV10 has long-range dispersion. Nothing relaxes, so it's more than a desorption energy.", "eV": {"r²SCAN": 11.65, "r²SCAN+rVV10": 11.81, "PBEsol": 12.37, "RPBE": 11.06, "HSE06": 12.15}, "the_methods": "agree that it costs energy", "spread_eV": 1.31, "spread_%_of_r²SCAN's": 11.3, "moments_in_r²SCAN_μB": {"free CH": 1, "the slab that is left": 1.0}}, "trials_in_r²SCAN": [{"kick_eV": 14.92, "outcome": "the C turned back", "after_fs": 72, "steps_calculated": 76, "highest_rise_of_the_group's_centre_Å": 2.56, "gained_by_changes_of_spin_state_eV": 0.12, "drift_of_the_total_energy_%_of_the_kick": 0.4}, {"kick_eV": 15.74, "outcome": "CH leaves", "after_fs": 96, "steps_calculated": 92, "highest_rise_of_the_group's_centre_Å": 4.59, "kinetic_energy_along_the_normal_eV": 0.62, "binding_that_remains_eV": 0.15, "spare_eV": 0.44, "gained_by_changes_of_spin_state_eV": 0.17, "drift_of_the_total_energy_%_of_the_kick": 0.3}, {"kick_eV": 16.61, "outcome": "CH leaves", "after_fs": 78, "steps_calculated": 84, "highest_rise_of_the_group's_centre_Å": 5.08, "drift_of_the_total_energy_%_of_the_kick": 0.4}], "tests_of_the_method": {"The frozen removal energy in r²SCAN on a Γ-centred 3×3 mesh": {"eV": 11.65, "difference_eV": 0.0, "difference_%": 0.0}}, "structure": {"about": "In Å, with atoms counted from 0.", "cell": [[10.062, 0.0, 0.0], [0.0, 10.062, 0.0], [0.0, 0.0, 22.1]], "symbols": ["C", "C", "C", "C", "C", "C", "C", "C", "C", "C", "C", "C", "C", "C", "C", "C", "C", "C", "C", "C", "C", "C", "C", "C", "C", "C", "C", "C", "C", "C", "C", "C", "C", "C", "C", "C", "C", "C", "C", "C", "C", "C", "C", "C", "C", "C", "C", "C", "C", "C", "C", "C", "C", "C", "C", "C", "C", "C", "C", "C", "C", "C", "C", "C", "C", "C", "C", "C", "C", "C", "C", "C", "C", "C", "C", "C", "C", "C", "C", "C", "C", "C", "C", "C", "C", "C", "C", "C", "C", "C", "C", "C", "C", "C", "C", "C", "C", "C", "C", "C", "C", "C", "C", "C", "C", "C", "C", "C", "C", "C", "C", "C", "C", "C", "C", "C", "C", "C", "C", "C", "C", "C", "C", "C", "C", "C", "C", "C", "H", "H", "H", "H", "H", "H", "H", "H", "H", "H", "H", "H", "H", "H", "H", "H", "H", "H", "H", "H", "H", "H", "H", "H", "H", "H", "H", "H", "H", "H", "H", "H"], "positions": [[2.516, 2.097, 3.029], [2.516, 5.504, 3.012], [2.516, 7.127, 3.03], [2.515, 0.473, 3.012], [5.031, 2.097, 3.03], [5.031, 5.504, 3.012], [5.031, 7.127, 3.029], [5.031, 0.474, 3.012], [7.546, 2.097, 3.029], [7.546, 5.504, 3.012], [7.546, 7.127, 3.03], [7.546, 0.473, 3.012], [0.0, 2.096, 3.029], [0.0, 5.504, 3.012], [0.0, 7.127, 3.03], [0.0, 0.473, 3.012], [3.773, 5.141, 3.819], [3.774, 7.477, 3.843], [3.773, 0.11, 3.818], [3.773, 2.446, 3.844], [6.288, 5.141, 3.819], [6.288, 7.477, 3.843], [6.288, 0.11, 3.818], [6.289, 2.446, 3.844], [8.804, 5.141, 3.818], [8.804, 7.477, 3.843], [8.804, 0.11, 3.818], [8.804, 2.446, 3.843], [1.258, 5.141, 3.818], [1.258, 7.477, 3.843], [1.258, 0.11, 3.818], [1.258, 2.446, 3.843], [3.773, 3.808, 4.638], [3.774, 6.289, 4.824], [3.774, 8.839, 4.638], [3.773, 1.258, 4.823], [6.289, 3.808, 4.638], [6.288, 6.289, 4.824], [6.288, 8.839, 4.638], [6.288, 1.258, 4.823], [8.804, 3.808, 4.638], [8.804, 6.289, 4.823], [8.804, 8.839, 4.638], [8.804, 1.258, 4.823], [1.258, 3.808, 4.638], [1.258, 6.289, 4.823], [1.258, 8.839, 4.638], [1.258, 1.258, 4.823], [5.031, 6.292, 5.675], [5.031, 8.84, 5.564], [5.031, 1.261, 5.675], [5.031, 3.809, 5.564], [7.546, 6.292, 5.675], [7.546, 8.84, 5.563], [7.546, 1.261, 5.675], [7.546, 3.809, 5.563], [0.0, 6.292, 5.675], [0.0, 8.84, 5.563], [0.0, 1.261, 5.675], [0.0, 3.809, 5.564], [2.515, 6.292, 5.675], [2.516, 8.84, 5.563], [2.515, 1.261, 5.675], [2.515, 3.809, 5.563], [5.031, 5.04, 6.57], [5.031, 7.587, 6.457], [5.031, 0.009, 6.569], [5.031, 2.556, 6.457], [7.546, 5.04, 6.57], [7.546, 7.587, 6.457], [7.546, 0.009, 6.569], [7.546, 2.556, 6.457], [0.0, 5.04, 6.569], [0.0, 7.587, 6.457], [0.0, 0.009, 6.569], [0.0, 2.556, 6.457], [2.515, 5.04, 6.57], [2.516, 7.587, 6.457], [2.515, 0.009, 6.569], [2.515, 2.556, 6.457], [6.289, 7.59, 7.309], [6.289, 0.01, 7.495], [6.289, 2.559, 7.309], [6.289, 5.041, 7.496], [8.804, 7.59, 7.309], [8.804, 0.01, 7.495], [8.804, 2.559, 7.309], [8.804, 5.041, 7.495], [1.258, 7.59, 7.309], [1.258, 0.01, 7.495], [1.258, 2.559, 7.309], [1.258, 5.041, 7.495], [3.773, 7.59, 7.309], [3.773, 0.01, 7.495], [3.773, 2.559, 7.309], [3.773, 5.041, 7.496], [6.289, 6.403, 8.291], [6.289, 8.739, 8.314], [6.289, 1.372, 8.29], [6.289, 3.708, 8.314], [8.804, 6.403, 8.291], [8.804, 8.739, 8.314], [8.804, 1.372, 8.29], [8.804, 3.708, 8.314], [1.258, 6.403, 8.291], [1.258, 8.739, 8.314], [1.258, 1.372, 8.29], [1.258, 3.708, 8.314], [3.773, 6.403, 8.291], [3.773, 8.739, 8.314], [3.773, 1.372, 8.29], [3.773, 3.708, 8.314], [7.546, 8.375, 9.12], [7.546, 1.723, 9.104], [7.546, 3.343, 9.12], [7.546, 6.754, 9.104], [0.0, 8.375, 9.12], [0.0, 1.723, 9.103], [0.0, 3.344, 9.12], [0.0, 6.755, 9.104], [2.515, 8.375, 9.12], [2.515, 1.723, 9.104], [2.515, 3.343, 9.12], [2.515, 6.754, 9.104], [5.031, 8.375, 9.12], [5.031, 1.723, 9.104], [5.031, 3.344, 9.12], [5.031, 6.755, 9.104], [2.516, 2.54, 2.028], [2.516, 5.085, 2.0], [2.517, 7.57, 2.029], [2.515, 0.054, 2.0], [5.031, 2.541, 2.029], [5.031, 5.085, 2.001], [5.031, 7.57, 2.028], [5.031, 0.055, 2.0], [7.546, 2.54, 2.028], [7.546, 5.085, 2.0], [7.544, 7.57, 2.029], [7.546, 0.054, 2.0], [0.0, 2.539, 2.028], [0.0, 5.085, 2.0], [0.0, 7.57, 2.028], [0.0, 0.053, 2.001], [7.546, 8.797, 10.131], [7.546, 1.281, 10.106], [7.546, 3.764, 10.132], [7.546, 6.314, 10.107], [0.0, 8.797, 10.131], [0.0, 1.281, 10.106], [0.0, 3.764, 10.132], [0.0, 6.314, 10.107], [2.515, 8.797, 10.131], [2.515, 1.281, 10.106], [2.515, 3.765, 10.132], [2.515, 6.314, 10.107], [5.031, 8.797, 10.131], [5.031, 1.281, 10.106], [5.031, 3.765, 10.132], [5.031, 6.314, 10.107]], "held_atoms": [0, 1, 2, 3, 4, 5, 6, 7, 8, 9, 10, 11, 12, 13, 14, 15, 16, 17, 18, 19, 20, 21, 22, 23, 24, 25, 26, 27, 28, 29, 30, 31, 32, 33, 34, 35, 36, 37, 38, 39, 40, 41, 42, 43, 44, 45, 46, 47, 128, 129, 130, 131, 132, 133, 134, 135, 136, 137, 138, 139, 140, 141, 142, 143], "kicked_atoms": [112, 144], "direction_of_the_kick": [0, 0, 1], "moves_of_over_0.2_Å_by_the_end_of_the_trial_at_15.74_eV": {"C 112": [-0.05, -3.81, 4.73], "C 115": [0.0, -0.33, -0.12], "H 144": [0.12, -3.51, 2.87], "H 147": [0.0, 0.36, -0.06], "H 148": [-0.25, -0.03, -0.04], "H 156": [0.24, -0.04, -0.04]}}, "run_times": ["r²SCAN relaxation in VASP (160 atoms): 523 s on 32 vCPUs (AMD EPYC).", "single point in VASP (r²SCAN), 6 runs (158 to 160 atoms): 89 to 1,111 s each on 32 vCPUs (AMD EPYC, Intel Xeon).", "single points of a free atom or molecule in VASP, in several spin states (r²SCAN), 3 runs (2 atoms): 36 to 62 s each on 16 vCPUs (AMD EPYC).", "a leg of a r²SCAN trajectory in VASP, 12 runs (160 atoms): 782 to 5,486 s each on 32 vCPUs (AMD EPYC, Intel Xeon).", "single points in VASP (r²SCAN, r²SCAN+rVV10, PBEsol, RPBE), 2 runs (158 to 160 atoms): 430 to 612 s each on 32 vCPUs (AMD EPYC).", "single points of a free atom or molecule in VASP, in several spin states (r²SCAN, r²SCAN+rVV10, PBEsol, RPBE) (2 atoms): 77 s on 16 vCPUs (AMD EPYC).", "r²SCAN single point in VASP, with Bader's charges by critic2 (160 atoms): 130 s on 32 vCPUs (AMD EPYC).", "single points in VASP (r²SCAN, HSE06), 2 runs (158 to 160 atoms): 2,945 to 7,123 s each on 32 vCPUs (AMD EPYC).", "single points of a free atom or molecule in VASP, in several spin states (r²SCAN, HSE06) (2 atoms): 64 s on 16 vCPUs (AMD EPYC)."]}